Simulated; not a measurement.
{"formula": "Rb2NiFeS4", "space_group": "Fddd", "property": "effective masses", "method": {"name": "r²SCAN+rVV10 without spin–orbit coupling or phonons, as the bare bands' conductivity masses, averaged over each edge's carriers at 300 K", "program": "The DFT code and BoltzTraP2 26.3.1", "known_error": "We have no test on magnets, whose masses depend strongly on the functional."}, "notes": ["A carrier's mass is the harmonic mean over directions.", "The distance to the next band is the least at one k-point, among the states within 0.1 eV of the edge.", "A density-of-states mass is that of one band with both spins which would hold as many carriers.", "The moments are held in their order, which a real crystal may have lost at 300 K. Another order, even of nearly the same energy, can halve or double a heavy mass.", "Values are capped at 50 mₑ. A heavier mass is only rough, and the interpolation's noise can make it far too light.", "Coordinates of k are in the reciprocal axes of the conventional cell.", "The remaining notes are on the crystal's structure and ground state.", "r²SCAN's large moments can open a gap in a chalcogenide or pnictide of Fe, Co or Ni that is really a metal, as FeSe is, though a real gap may also be over twice as wide.", "r²SCAN+rVV10 can choose the wrong magnetic order, or give one to a crystal that really has none."], "caution": "Some of these results are doubtful; see the notes after them.", "values": {"electron_mass_mₑ": 2.1, "electron_masses_by_direction_mₑ": {"along a": 1.5, "along b": 1.6, "along c": 7.0}, "electron_density_of_states_mass_mₑ": 3.3, "effective_density_of_conduction_states_at_300_K_per_cm3": 1.5e+20, "conduction_bottom_at": "near k = (0.05, 1, 1)", "distance_to_the_next_conduction_band_of_its_spin_eV": 0.0, "distance_to_the_conduction_bottom_of_the_other_spin_eV": 0.68, "hole_mass_mₑ": 0.67, "hole_masses_by_direction_mₑ": {"along a": 0.3, "along c": 0.92, "along b": "over 50"}, "hole_density_of_states_mass_mₑ": 1.8, "effective_density_of_valence_states_at_300_K_per_cm3": 6.2e+19, "valence_top_at": "near k = (0.5, 0.04, 0.58)", "distance_to_the_next_valence_band_of_its_spin_eV": 0.0, "distance_to_the_valence_top_of_the_other_spin_eV": 0.5}, "structure": {"origin_choice": 2, "cell": {"a": 5.457, "b": 12.971, "c": 23.032}, "sites": [["Rb", "16g", 0.125, 0.125, 0.4464], ["Ni", "8a", 0.125, 0.125, 0.125], ["Fe", "8b", 0.125, 0.125, 0.625], ["S", "32h", 0.1264, 0.2811, 0.928]], "relaxed_in": "r²SCAN+rVV10", "starting_structure": "a calculated one from the Alexandria database"}, "ground_state": {"method": "r²SCAN+rVV10", "program": "dft", "energy_above_hull_meV_per_atom": 54, "magnetic_order": "ferrimagnetic"}, "notes_on_the_results": {"notes": ["Holes, whose edge lies at a point near k = (0.5, 0.04, 0.58): 0.30 mₑ along a, 0.92 along c and 68 along b, with a harmonic mean of 0.67. Their density-of-states mass, that of one band with both spins which would hold as many carriers as all their valleys do, is 1.83 mₑ. At the edge's own wavevector, the next band of its spin lies 0.23 eV lower. Among the states within 0.1 eV of the edge, that vertical distance falls to zero. The other spin's edge lies about 0.50 eV lower.", "HSE06 puts the conduction bottom near k = (0.41, 0, 0), so the electrons' masses may differ from these.", "HSE06 puts the valence top at zone-boundary point k = (0.5, 0.5, 0.5), so the holes' masses may differ from these.", "The gap of these bands, 0.26 eV, is well under HSE06's, 1.24, but HSE06 can overstate the gaps of such compounds, so either may be the nearer.", "The real crystal may be a metal, without these band edges."]}, "run_times": {"this_property": ["r²SCAN+rVV10 single point with band energies, 7 runs (16 atoms, 160 k-points, spin-polarised): from 34 s (bands at 2 k-points) to 2.1 min (bands at 320 k-points) on 16 vCPUs (Intel Xeon), summing to 8.8 min.", "BoltzTraP2, band interpolation and Boltzmann transport (16 atoms, 12 bands, 755 irreducible k-points): 19 s on 4 vCPUs (Intel Xeon).", "Together these used 2.4 vCPU-hours."]}}